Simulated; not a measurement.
{"formula": "ErSi2", "space_group": "P6/mmm", "property": "relaxed structure and ground state", "method": {"name": "revPBE", "program": "our DFT code", "in_general": "The crystal is relaxed with density functional theory in our DFT code, a plane-wave PAW code, using revPBE, a GGA functional, with spin. DFT starts from a learned potential's guess (PET-MAD or PET-OMat) where that lies near the starting structure, and from the starting structure too where the guess goes far. A few collinear magnetic orders are tried wherever a moment survives, and the relaxation keeps the starting symmetry unless such an order lowers it. All this is at 0 K, for perfectly ordered crystals, without zero-point energy, spin–orbit coupling, a Hubbard U or long-range dispersion forces.", "caveats": ["Holding 4f in the core can leave false steps in formation energy against La and Lu, which keep it in the valence. We haven't measured them in revPBE. A frozen 4f shell overstates the lanthanides' contraction. In our r²SCAN tests against measured cells, insulators' volumes were typically 2% too large with Pr or Nd and 1 to 2% too small with Dy to Tm, against 0.5% too large with Y, La or Lu.", "The real crystal lacks some of its Si. This is the ideal structure, with none missing.", "Our PAW files hold the 4f electrons of Er in the core, as those of a trivalent ion, so its 4f moments and levels are left out unless a method treats that shell by name."]}, "notes": ["Er is calculated as trivalent, with its 4f electrons held in the core, so their moment and levels are left out. Its PAW file is pslibrary's, regenerated by Quantum ESPRESSO 7.5's atomic code with an added f projector that was set by agreement with VASP.", "Holding 4f in the core can leave false steps in formation energy against La and Lu, which keep it in the valence. We haven't measured them in revPBE. A frozen 4f shell overstates the lanthanides' contraction. In our r²SCAN tests against measured cells, insulators' volumes were typically 2% too large with Pr or Nd and 1 to 2% too small with Dy to Tm, against 0.5% too large with Y, La or Lu."], "structure": {"cell": {"a": 4.117, "c": 3.904}, "sites": [["Er", "1a", 0, 0, 0], ["Si", "2d", "1/3", "2/3", 0.5]], "relaxed_in": "revPBE", "starting_structure": "a calculated one from the Materials Project", "before_relaxation": {"space_group": "P6/mmm", "cell": {"a": 4.07, "c": 3.862}, "sites": [["Er", "1a", 0, 0, 0], ["Si", "2d", "1/3", "2/3", 0.5]]}}, "values": {"volume_Å3_per_atom": 19.1, "density_g_per_cm3": 6.47, "formation_energy_eV_per_atom": -0.46, "band_gap_eV": 0.0, "magnetic_order_without_4f_moments": "none"}, "notes_on_the_results": {"notes": ["Relaxed ErSi₂: space group P6/mmm, 3 atoms in the primitive cell, 19.10 Å³ per atom, 6.47 g/cm³", "Neighbours: Er has 12 Si at 3.08 Å. Si has 3 Si at 2.38 Å and 6 Er at 3.08 Å. The shortest Er–Er distance is 3.90 Å.", "Formation energy: −0.460 eV per atom, from hcp Er (space group P6_3/mmc) and Si (space group Fd-3m).", "Magnetism: no moments. No lower state came from starting with parallel or opposed spins. Er's 4f moment is left out, since its 4f electrons are held in the core.", "Band gap (revPBE): none, so it is a metal. The density of states at the Fermi level, averaged over about 0.1 eV, is 0.65 per eV per atom."]}, "run_times": {"this_calculation": ["The learned potential PET-OMat, first guess at the structure, which DFT may not use (3 atoms): 8 s on 4 vCPUs (AMD EPYC).", "Our DFT code, revPBE single point, 11 runs: from 1 s (3 atoms, 10×10×10 k-mesh, light settings) to 34 s (6 atoms, 500 k-points, spin-polarised, light settings) on 4 vCPUs, summing to 81 s.", "Our DFT code, revPBE relaxation, 2 runs (3 atoms): 22 s (810 k-points, 6 steps) and 56 s (4,352 k-points, 5 steps) on 4 vCPUs (Intel Xeon).", "Our DFT code, revPBE single point with band energies (3 atoms, 10×10×10 k-mesh, bands at 288 k-points): 5 s on 4 vCPUs (Intel Xeon).", "Together these used 11 vCPU-minutes."]}}